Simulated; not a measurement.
{"formula": "Cu2MgGeTe4", "space_group": "I-42m", "property": "lattice thermal conductivity", "of": {"temperature_K": 300}, "method": {"name": "the phonons' Boltzmann equation with three-phonon, four-phonon and isotope scattering, and wave-like tunnelling between branches, on forces from r²SCAN+rVV10", "program": "The DFT code, phono3py 4.13 and FourPhonon 1.3, with our own scripts for the force constants", "known_error": "In our test of r²SCAN near 300 K on 44 crystals that are bonded in three dimensions, it lay typically 13% above single crystals' measured values and 50% above polycrystals', and one in ten was off by a factor of 2."}, "notes": ["The crystal is taken as perfectly ordered, and any mixing of its elements on one kind of site, as in a solid solution, would usually lower the conductivity, and greatly if their masses differ widely.", "The conductivity is a mean over directions, for the perfect lattice as it is at 0 K, whether or not that survives to this temperature.", "The force constants were fitted to the forces in 140 randomly displaced supercells, with Born charges found by perturbation theory with r²SCAN.", "The strongest bonds set the cubic forces' share, which says little of a loosely held atom.", "The carriers' medians are weighted by the heat that each mode carries, and that of the free path needn't be the product of the other two. These medians follow whichever modes still carry the heat, so more scattering can raise them.", "Branches are counted from the lowest at each wavevector.", "The phonons' mesh has 1,210 wavevectors, and a listed mode's share of the heat is that of all its equivalent wavevectors together. The modes nearest Γ also stand for the longer waves that the mesh misses, so their shares, and those of the lowest frequencies, depend on the mesh. The four-phonon rates are sampled at random, so the lifetime and share of a mode that is scattered mostly that way can be far off.", "Tunnelling between branches is in the conductivity, and is left out of the shares of the heat and of the medians.", "The grains' walls are taken to scatter every phonon. The values by axis within one grain have the bulk crystal's tunnelling.", "Wavevectors q are in the reciprocal axes of the conventional cell.", "The values leave out spin–orbit coupling.", "The remaining notes are on the crystal's structure and ground state.", "The ground state's two gaps alone don't show whether spin–orbit coupling has inverted the bands.", "r²SCAN+rVV10 puts Cu's and Ag's filled d levels too high, so such a compound's gap is typically 0.6 to 1.1 eV too narrow, and can close.", "With spin–orbit coupling a gap in r²SCAN+rVV10 is usually too narrow, unless the bands are inverted, so it needn't be nearer the real one than the gap without."], "structure": {"cell": {"a": 6.142, "c": 11.887}, "sites": [["Cu", "4d", 0, 0.5, 0.25], ["Mg", "2a", 0, 0, 0], ["Ge", "2b", 0, 0, 0.5], ["Te", "8i", 0.2379, 0.2379, 0.3636]], "relaxed_in": "r²SCAN+rVV10", "starting_structure": "a calculated one from the Alexandria database"}, "values": {"conductivity_W_per_m_K": 6.2, "conductivity_by_axis_W_per_m_K": {"a": 6.7, "b": 6.7, "c": 5.1}, "isotopically_pure_conductivity_W_per_m_K": 6.3, "conductivity_in_100_nm_grains_W_per_m_K": 3.0, "conductivity_by_axis_within_one_100_nm_grain_W_per_m_K": {"a": 3.3, "b": 3.3, "c": 2.4}, "frequency_below_which_heat_is_carried_in_100_nm_grains_cm-1": {"50%": 42, "90%": 92}, "percent_of_heat_by_the_lowest_three_branches_in_100_nm_grains": 59, "lattice_thermal_diffusivity_mm2_per_s": 4.4, "isochoric_heat_capacity_MJ_per_m3_K": 1.41, "heat_carriers": {"median_free_path_nm": 95, "median_speed_km_per_s": 1.8, "median_lifetime_ps": 51, "percent_of_heat_capacity_that_carries_half_the_heat": 0.89}, "frequency_below_which_heat_is_carried_cm-1": {"50%": 30, "90%": 71}, "percent_of_heat_by_frequency_cm-1": {"0 to 20": 30, "20 to 30": 20, "30 to 40": 18, "40 to 50": 10, "50 to 60": 5, "60 to 70": 6, "70 to 80": 4, "80 to 90": 1, "90 to 100": 2, "over 100": 4}, "percent_of_heat_by_branch": {"1": 28, "2": 30, "3": 20, "4": 3, "5": 3, "6": 4, "7 to 24": 13}, "modes_that_carry_the_most_heat": [{"branch": 3, "at": "q = (1/11, 0, 0)", "equivalent_wavevectors": 4, "frequency_cm-1": 18, "speed_km_per_s": 3.5, "lifetime_ps": 200, "percent_of_heat": 4.4}, {"branch": 2, "at": "q = (1/11, 0, 0)", "equivalent_wavevectors": 4, "frequency_cm-1": 12, "speed_km_per_s": 2.3, "lifetime_ps": 440, "percent_of_heat": 4.0}, {"branch": 3, "at": "q = (1/11, 0, 1/5)", "equivalent_wavevectors": 8, "frequency_cm-1": 29, "speed_km_per_s": 3.6, "lifetime_ps": 79, "percent_of_heat": 3.4}, {"branch": 1, "at": "q = (1/11, 0, 0)", "equivalent_wavevectors": 4, "frequency_cm-1": 11, "speed_km_per_s": 2.2, "lifetime_ps": 330, "percent_of_heat": 2.9}, {"branch": 2, "at": "q = (1/11, 0, 1/5)", "equivalent_wavevectors": 8, "frequency_cm-1": 17, "speed_km_per_s": 2.2, "lifetime_ps": 180, "percent_of_heat": 2.9}, {"branch": 3, "at": "q = (0, 0, 1/5)", "equivalent_wavevectors": 2, "frequency_cm-1": 20, "speed_km_per_s": 3.5, "lifetime_ps": 200, "percent_of_heat": 2.6}, {"branch": 1, "at": "q = (1/11, 0, 1/5)", "equivalent_wavevectors": 8, "frequency_cm-1": 12, "speed_km_per_s": 1.5, "lifetime_ps": 330, "percent_of_heat": 2.5}, {"branch": 3, "at": "q = (1/11, 1/11, 0)", "equivalent_wavevectors": 4, "frequency_cm-1": 28, "speed_km_per_s": 3.8, "lifetime_ps": 110, "percent_of_heat": 2.5}], "heat_capacity_weighted_anharmonic_linewidth_percent_of_frequency": 1.3, "cubic_forces_at_classical_thermal_displacements_percent_of_harmonic": 21, "four_phonon_percent_of_heat_carrying_phonons_scattering": 18, "tunnelling_percent_of_conductivity": 1}, "ground_state": {"method": "r²SCAN+rVV10", "program": "dft", "energy_above_hull_meV_per_atom": 31, "magnetic_order": "none"}, "notes_on_the_results": {"notes": ["The conductivity would be 25% higher without four-phonon scattering, and 1% lower in the relaxation-time approximation.", "Our own correction for the longest sound waves, which phono3py's mesh samples poorly, gives 13% of the conductivity.", "By the fitted force constants, the lowest optical mode at Γ is 47 cm⁻¹, moving the atoms mostly perpendicular to c, with 67% of its kinetic energy on Te and 21% on Cu; and the lowest mode of the waves that double the cell, at q = (1/2, 1/2, 0), is 35 cm⁻¹, moving the atoms mostly perpendicular to c, with 62% of its kinetic energy on Te and 38% on Cu. Under 40 cm⁻¹ the fit can be off by tens of cm⁻¹, and can hide a weak instability.", "A separate calculation of its harmonic spectrum, by frozen waves, found no imaginary mode at its own wavevectors."]}, "run_times": {"this_property": ["Drawing of randomly displaced supercells: 1 s on 4 vCPUs (AMD EPYC).", "r²SCAN+rVV10 single point, 25 runs: from 12 s (24 atoms, 32 k-points) to 52 s (32 atoms, 3×3×3 k-mesh) on 16 vCPUs, summing to 11 min.", "r²SCAN+rVV10 single point, 36 runs: from 3 s (32 atoms, 3×3×3 k-mesh) to 4 s (40 atoms, 60 k-points) on one H100 GPU, summing to 2.2 min.", "r²SCAN+rVV10 single point, 83 runs: from 29 s (32 atoms, 16 k-points) to 5.3 min (40 atoms, 24 k-points) on 4 vCPUs, summing to 1.8 h.", "r²SCAN DFPT permittivity and Born charges with their ground state (8 atoms, 200 k-points, further k-points of its own for the field's response): 4.5 min on 4 vCPUs (Intel Xeon).", "phono3py and FourPhonon, phonon Boltzmann transport with three-phonon scattering and randomly sampled four-phonon processes, after a fit of force constants to given forces (8 atoms, 1,210 three-phonon q-points): 2.7 min on 16 vCPUs (Intel Xeon).", "Together these used 11 vCPU-hours and 2.2 min of an H100."]}}